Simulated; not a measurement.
{"formula": "PbMoO4", "space_group": "I4_1/a", "property": "the elastic constants, and the bulk, shear and Young's moduli", "method": {"name": "small strains, starting from the crystal as relaxed in PBE", "program": "our DFT code", "run_in": "PBE", "as_run": ["Our DFT code strained the relaxed crystal, in PBE."], "in_general": "The cell is strained slightly along each independent direction, its atoms are relaxed, and the elastic constants are read from the stresses, in the ground state's own method and magnetic order. The moduli are Hill's means for a dense polycrystal at 0 K. They say how a perfect crystal gives at first, and nothing of when it yields or breaks. Our DFT code, VASP or ABINIT gives the forces and stresses, and our own scripts fit the constants to them. Outside our DFT code they also relax the atoms, and they correct VASP's stress for its cutoff."}, "notes": ["Our DFT code strained the relaxed crystal, in PBE."], "structure": {"origin_choice": 2, "cell": {"a": 5.51, "c": 12.313}, "sites": [["Pb", "4a", 0, 0.25, 0.125], ["Mo", "4b", 0, 0.25, 0.625], ["O", "16f", 0.1346, 0.0154, 0.705]], "relaxed_in": "PBE", "starting_structure": "a measured one from the Crystallography Open Database"}, "values": {"bulk_modulus_in_GPa": 65, "shear_modulus_in_GPa": 23, "Young's_modulus_in_GPa": 61}, "notes_on_the_results": {"notes": ["Elastic constants in GPa (atoms relaxed under strains of about 1%, x along a and y in the plane of a and b): C₁₁ = 98.0, C₁₂ = 58.6, C₁₃ = 48.1, C₃₃ = 84.6, C₄₄ = 22.8, C₆₆ = 31.9, C₁₆ = −10.5.", "A polycrystal, by Hill's mean: bulk modulus 65.1 GPa, shear modulus 22.7 GPa, Young's modulus 60.9 GPa, Poisson's ratio 0.34."]}, "run_times": {"this_calculation": ["Our DFT code, PBE relaxation in a fixed cell for the elastic constants, 4 runs (12 atoms, 128 k-points): from 22 s to 47 s (both of those: 7 steps) on 16 vCPUs (Intel Xeon), summing to 2.6 min.", "Our DFT code, PBE relaxation in a fixed cell for the elastic constants (12 atoms, 128 k-points, 1 step): 11 s on 4 vCPUs (Intel Xeon).", "Together these used 43 vCPU-minutes."]}}